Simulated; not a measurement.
{"material": "amorphous Al₀.₆Y₀.₄O₁.₅ on Si", "family": "amorphous insulators on silicon, germanium and other cubic channels", "design": {"channel": "Si", "host": "Al", "guest": "Y", "share": 0.4, "nitrogen": 0}, "what": "one periodic stack of amorphous Al₀.₆Y₀.₄O₁.₅ and Si(001), with two interfaces", "formula": "Al30Y20O91Si88", "method": "A stack is periodic, with two abrupt interfaces on Si(001), and has no native oxide, interlayer, hydrogen or fixed charge. The insulator has just enough extra anions to take the electrons of the faces' cut bonds. The insulator was melted and quenched between the faces by the learned potential PET-MAD, with every mass set to 25 u, under restraints that keep the channel whole, its back bonds free of anions, the anions apart and the film unpolarised. Then r²SCAN relaxed it for up to about eight steps at one k-point, with the channel's inner planes held, and lined up the two sides by the potentials at their atoms. The insulator's edges are medians over 6 cells of the glass alone, which PET-MAD quenched and r²SCAN relaxed. They are from PBE0 with 1/ε∞ of exact exchange, in one snapshot of PET-MAD's zero-point and 300 K vibrations. The channel's edges are HSE06's at r²SCAN's lattice, with the valence edge raised as spin–orbit coupling raises r²SCAN's. The code is our DFT code, but for the channel's lattice and spin–orbit shift and the glass's ε∞, which are VASP's.", "check_against_measurements": {"summary": "This method failed its check, against internal photoemission from one group on 12 channels and photoemission from seven groups on silicon. Between channels, a change in the insulator's conduction edge over the channel's valence edge was 0.68 eV off (root mean square), where 0.5 was allowed and predicting no change gives 0.70. A change of insulator was 0.69 eV off for electrons, against 0.64, and 0.87 for holes, against 0.92. Without silica, both were about twice as far off as predicting no change. Against internal photoemission, the conduction edges of insulators other than silica lay 0.5 eV too low on silicon, on average, and 0.5 eV too high on germanium. Barriers for holes were 0.7 eV too high on average, and Al₂O₃'s and HfO₂'s on silicon 0.9 to 2.3 eV too high. Nine of the alloy channels weren't compared, SiGe among them. The channel's gap, which the barrier for electrons subtracts, is unchecked, as are the density, the permittivity and the bonds.", "properties": {}}, "caveats": ["The potential feels no long-range field, and it sets where the ions near the interface end up, and so the interface's dipole. Melting eight pairs again in r²SCAN moved their mean barriers by up to 0.7 eV, and the standard errors leave that out.", "A stack has a gap if r²SCAN gives it over 0.3 eV at its one k-point. The others are averaged in, and the mean is unsound if they are the majority.", "By our own rule, a cell is partly crystallised if its cations' strongest Bragg peak is over half a perfect crystal's. Glassy ones have 0.15 to 0.4 of it, and some lie between.", "The hybrid's gaps of these glasses can miss those of real films by about 2 eV either way. Silica's is 9.9 eV against a measured 8.9 (Afanas'ev and Stesmans, 2000)."], "why_null": "On silicon, melts by this potential put the conduction edges of Al₂O₃, AlN and ZrO₂ 0.9 to 1.7 eV below those from internal photoemission, so such melts' barriers are left null where the cations are mostly Al or mostly Zr.", "against_photoemission": "This very pair wasn't compared. In the check's Al₂O₃ on Si, the insulator's conduction edge over the channel's valence edge is 1.37 eV below the median of 4 series of measurements (whose values span 0.6 eV), and the barrier for holes is 1.87 eV above the median of 6 series of measurements (whose values span 1.0 eV). This design may miss by another amount.", "this_stack": {"electron_barrier_ev": null, "hole_barrier_ev": null, "r2scan_gap_at_one_k_point_ev": 1.3}, "mean_of_all_stacks": {"electron_barrier_ev": null, "hole_barrier_ev": null, "percent_with_a_gap": 90.0}, "partly_crystallised": false, "strongest_bragg_peak_of_the_cations": 0.228, "mean_atom_of_the_channel_faces": {"bonds_to_insulator_anions": 2.0, "bonds_to_insulator_cations": 0.062, "bonds_along_the_face": 0.0, "share_with_under_four_bonds": 0.0}, "largest_force_left_ev_angstrom": 0.067, "quench_ps": 14.1, "structure_from_learned_potential": {"lattice_angstrom": [[10.88, 0.0, 0.0], [0.0, 10.88, 0.0], [0.0, 0.0, 31.893]], "sites_fractional": [["Si", 0.0234, 0.0285, 0.4318], ["Si", 0.2364, 0.2359, 0.4328], ["Si", 0.012, 0.5253, 0.4219], ["Si", 0.2199, 0.7285, 0.4292], ["Si", 0.5257, 0.012, 0.4277], ["Si", 0.7233, 0.2407, 0.4273], ["Si", 0.5212, 0.5139, 0.4179], ["Si", 0.7401, 0.7174, 0.4255], ["Si", 0.1289, 0.3747, 0.3869], ["Si", 0.3765, 0.1246, 0.3881], ["Si", 0.1224, 0.8799, 0.3872], ["Si", 0.3688, 0.6293, 0.3846], ["Si", 0.6252, 0.3698, 0.3788], ["Si", 0.8772, 0.1307, 0.3885], ["Si", 0.636, 0.8745, 0.386], ["Si", 0.8797, 0.6304, 0.3781], ["Si", 0.0001, 0.2531, 0.3431], ["Si", 0.2522, 0.9998, 0.3434], ["Si", 0.0046, 0.7596, 0.34], ["Si", 0.2502, 0.4988, 0.3419], ["Si", 0.4946, 0.2447, 0.3406], ["Si", 0.7562, 0.0029, 0.343], ["Si", 0.5006, 0.7538, 0.3427], ["Si", 0.7528, 0.4991, 0.3392], ["Si", 0.125, 0.125, 0.2985], ["Si", 0.375, 0.375, 0.2985], ["Si", 0.125, 0.625, 0.2985], ["Si", 0.375, 0.875, 0.2985], ["Si", 0.625, 0.125, 0.2985], ["Si", 0.875, 0.375, 0.2985], ["Si", 0.625, 0.625, 0.2985], ["Si", 0.875, 0.875, 0.2985], ["Si", 0.0, 0.0, 0.2558], ["Si", 0.25, 0.25, 0.2558], ["Si", 0.0, 0.5, 0.2558], ["Si", 0.25, 0.75, 0.2558], ["Si", 0.5, 0.0, 0.2558], ["Si", 0.75, 0.25, 0.2558], ["Si", 0.5, 0.5, 0.2558], ["Si", 0.75, 0.75, 0.2558], ["Si", 0.125, 0.375, 0.2132], ["Si", 0.375, 0.125, 0.2132], ["Si", 0.125, 0.875, 0.2132], ["Si", 0.375, 0.625, 0.2132], ["Si", 0.625, 0.375, 0.2132], ["Si", 0.875, 0.125, 0.2132], ["Si", 0.625, 0.875, 0.2132], ["Si", 0.875, 0.625, 0.2132], ["Si", 0.0, 0.25, 0.1706], ["Si", 0.25, 0.0, 0.1706], ["Si", 0.0, 0.75, 0.1706], ["Si", 0.25, 0.5, 0.1706], ["Si", 0.5, 0.25, 0.1706], ["Si", 0.75, 0.0, 0.1706], ["Si", 0.5, 0.75, 0.1706], ["Si", 0.75, 0.5, 0.1706], ["Si", 0.125, 0.125, 0.1279], ["Si", 0.375, 0.375, 0.1279], ["Si", 0.125, 0.625, 0.1279], ["Si", 0.375, 0.875, 0.1279], ["Si", 0.625, 0.125, 0.1279], ["Si", 0.875, 0.375, 0.1279], ["Si", 0.625, 0.625, 0.1279], ["Si", 0.875, 0.875, 0.1279], ["Si", 0.9981, 0.0024, 0.0829], ["Si", 0.2477, 0.2554, 0.0842], ["Si", 0.0002, 0.5012, 0.0828], ["Si", 0.2454, 0.7578, 0.0849], ["Si", 0.4984, 0.9985, 0.0847], ["Si", 0.7485, 0.2551, 0.0837], ["Si", 0.502, 0.4933, 0.0848], ["Si", 0.7499, 0.7536, 0.0864], ["Si", 0.13, 0.3799, 0.0379], ["Si", 0.3719, 0.1268, 0.0429], ["Si", 0.1216, 0.8783, 0.0376], ["Si", 0.3734, 0.6253, 0.0475], ["Si", 0.6247, 0.3743, 0.0369], ["Si", 0.8793, 0.1389, 0.0405], ["Si", 0.6275, 0.8736, 0.0423], ["Si", 0.8777, 0.6404, 0.0427], ["Si", 0.0213, 0.2431, 0.9933], ["Si", 0.2253, 0.032, 0.9985], ["Si", 0.0208, 0.732, 0.9924], ["Si", 0.2415, 0.5321, 0.9988], ["Si", 0.5184, 0.2137, 0.9976], ["Si", 0.7432, 0.0172, 0.0025], ["Si", 0.5099, 0.7252, 0.0035], ["Si", 0.7311, 0.5401, 0.003], ["O", 0.6401, 0.8329, 0.9166], ["O", 0.1212, 0.1315, 0.9846], ["Y", 0.1241, 0.8242, 0.7807], ["O", 0.4864, 0.1129, 0.8051], ["Al", 0.4108, 0.8237, 0.4964], ["O", 0.9671, 0.9793, 0.4749], ["O", 0.3369, 0.4351, 0.8383], ["Al", 0.0286, 0.628, 0.5694], ["O", 0.6755, 0.6276, 0.7112], ["O", 0.5109, 0.601, 0.7825], ["O", 0.4626, 0.6434, 0.8859], ["O", 0.6322, 0.0666, 0.9007], ["Al", 0.8088, 0.153, 0.5863], ["O", 0.8592, 0.9392, 0.8703], ["O", 0.6022, 0.5996, 0.604], ["Al", 0.2266, 0.1445, 0.5903], ["Al", 0.345, 0.1227, 0.6725], ["O", 0.3044, 0.2718, 0.6921], ["Y", 0.5901, 0.062, 0.7494], ["O", 0.0617, 0.1952, 0.7373], ["Y", 0.6648, 0.7188, 0.7749], ["Al", 0.5097, 0.4609, 0.5981], ["Al", 0.3582, 0.0532, 0.8297], ["O", 0.2737, 0.703, 0.7936], ["O", 0.0159, 0.024, 0.7994], ["Y", 0.0554, 0.0041, 0.653], ["Al", 0.609, 0.2184, 0.8203], ["O", 0.4858, 0.4519, 0.4626], ["Al", 0.3761, 0.6422, 0.7554], ["Al", 0.8317, 0.8559, 0.711], ["O", 0.9515, 0.4862, 0.7152], ["Al", 0.39, 0.4086, 0.6905], ["Y", 0.6229, 0.2307, 0.6617], ["O", 0.1153, 0.6239, 0.4407], ["O", 0.9275, 0.9833, 0.7061], ["O", 0.5975, 0.868, 0.6095], ["O", 0.49, 0.1966, 0.5261], ["O", 0.9951, 0.772, 0.944], ["O", 0.6304, 0.6132, 0.4299], ["Y", 0.7864, 0.4713, 0.5849], ["Al", 0.9794, 0.0309, 0.8561], ["Y", 0.6914, 0.4328, 0.7382], ["O", 0.9201, 0.7379, 0.7374], ["Al", 0.8324, 0.5672, 0.4933], ["Y", 0.5187, 0.041, 0.576], ["Al", 0.2657, 0.5764, 0.6319], ["O", 0.6846, 0.5477, 0.8911], ["O", 0.391, 0.4739, 0.636], ["O", 0.1621, 0.7671, 0.7159], ["O", 0.4289, 0.7706, 0.9616], ["Al", 0.5309, 0.5306, 0.5064], ["O", 0.2629, 0.9797, 0.6771], ["Al", 0.5994, 0.2201, 0.9143], ["Al", 0.7508, 0.9539, 0.9084], ["O", 0.5472, 0.3911, 0.6937], ["Al", 0.2405, 0.0292, 0.8988], ["O", 0.6252, 0.3509, 0.6045], ["O", 0.7235, 0.1171, 0.5403], ["O", 0.4972, 0.6886, 0.5065], ["O", 0.7385, 0.2259, 0.7155], ["O", 0.3224, 0.5085, 0.7275], ["O", 0.2207, 0.7103, 0.9004], ["O", 0.1073, 0.9515, 0.8834], ["O", 0.6039, 0.3553, 0.7907], ["Al", 0.2905, 0.8183, 0.6881], ["Y", 0.9653, 0.9308, 0.5393], ["O", 0.4692, 0.2125, 0.9487], ["O", 0.1592, 0.0067, 0.573], ["O", 0.6127, 0.0923, 0.9906], ["O", 0.1821, 0.5795, 0.5843], ["O", 0.4882, 0.9409, 0.4703], ["Y", 0.5241, 0.4795, 0.8414], ["O", 0.6914, 0.084, 0.6195], ["Al", 0.6368, 0.1906, 0.5015], ["O", 0.3241, 0.7274, 0.6407], ["O", 0.7863, 0.8217, 0.6594], ["O", 0.2744, 0.7852, 0.4724], ["Y", 0.1938, 0.58, 0.8444], ["O", 0.0295, 0.7231, 0.8494], ["Al", 0.0802, 0.7928, 0.898], ["O", 0.7093, 0.3025, 0.9385], ["O", 0.8059, 0.9756, 0.9596], ["O", 0.4958, 0.101, 0.6914], ["Y", 0.1406, 0.3911, 0.7372], ["Y", 0.0173, 0.6586, 0.6734], ["Al", 0.3541, 0.6609, 0.9266], ["O", 0.3196, 0.5272, 0.9553], ["O", 0.5645, 0.2886, 0.8666], ["O", 0.2407, 0.2827, 0.5623], ["O", 0.1318, 0.1299, 0.4424], ["O", 0.6918, 0.7258, 0.841], ["O", 0.4476, 0.4443, 0.5457], ["Al", 0.7621, 0.9199, 0.6146], ["Y", 0.8572, 0.6077, 0.8524], ["O", 0.7995, 0.84, 0.5657], ["Y", 0.5803, 0.7226, 0.6643], ["O", 0.2912, 0.2889, 0.476], ["O", 0.1262, 0.1898, 0.6313], ["O", 0.1976, 0.2721, 0.7946], ["O", 0.8864, 0.2949, 0.5929], ["Al", 0.1401, 0.1268, 0.7814], ["O", 0.9136, 0.481, 0.4567], ["O", 0.7955, 0.7172, 0.4738], ["O", 0.8859, 0.429, 0.882], ["O", 0.3751, 0.9603, 0.8753], ["O", 0.3741, 0.1222, 0.6152], ["O", 0.9932, 0.1836, 0.8661], ["O", 0.0817, 0.8133, 0.6336], ["O", 0.4246, 0.7615, 0.7161], ["O", 0.2523, 0.007, 0.7893], ["O", 0.9492, 0.5623, 0.6152], ["O", 0.2834, 0.0003, 0.9512], ["Al", 0.9999, 0.3188, 0.8939], ["O", 0.9893, 0.2976, 0.9482], ["O", 0.8012, 0.5617, 0.7871], ["O", 0.7251, 0.1312, 0.7958], ["O", 0.7286, 0.298, 0.4749], ["O", 0.4109, 0.8804, 0.5492], ["O", 0.9254, 0.5474, 0.5376], ["O", 0.1301, 0.3966, 0.8743], ["O", 0.068, 0.7671, 0.5465], ["Al", 0.77, 0.4356, 0.9209], ["Y", 0.2297, 0.8206, 0.5827], ["Y", 0.0827, 0.3721, 0.6093], ["O", 0.904, 0.0253, 0.6019], ["O", 0.7011, 0.8978, 0.7407], ["Al", 0.9368, 0.5823, 0.7584], ["Al", 0.2378, 0.3098, 0.8466], ["Y", 0.8821, 0.1246, 0.7526], ["O", 0.1542, 0.4982, 0.6624], ["Y", 0.4891, 0.9616, 0.9342], ["O", 0.068, 0.5444, 0.7868], ["O", 0.6221, 0.1242, 0.4468], ["O", 0.2705, 0.1582, 0.8646], ["O", 0.6154, 0.6289, 0.9866], ["Al", 0.6147, 0.698, 0.8894], ["O", 0.1269, 0.6262, 0.9899], ["Al", 0.3629, 0.3059, 0.5246], ["O", 0.8197, 0.5181, 0.9636], ["O", 0.6896, 0.5386, 0.5237], ["Y", 0.6312, 0.7448, 0.5548]]}, "structure_after_r2scan": {"lattice_angstrom": [[10.88, 0.0, 0.0], [0.0, 10.88, 0.0], [0.0, 0.0, 31.893]], "sites_fractional": [["Si", 0.019, 0.0234, 0.4295], ["Si", 0.2307, 0.2275, 0.433], ["Si", 0.007, 0.52, 0.4225], ["Si", 0.2134, 0.7237, 0.4306], ["Si", 0.5196, 0.0027, 0.4266], ["Si", 0.7188, 0.2348, 0.4286], ["Si", 0.5228, 0.5102, 0.4182], ["Si", 0.7404, 0.7125, 0.4264], ["Si", 0.1272, 0.371, 0.388], ["Si", 0.373, 0.1204, 0.3883], ["Si", 0.1214, 0.8754, 0.3869], ["Si", 0.3686, 0.6279, 0.3865], ["Si", 0.6257, 0.367, 0.3792], ["Si", 0.8741, 0.1298, 0.3883], ["Si", 0.6355, 0.8697, 0.3861], ["Si", 0.8787, 0.6273, 0.3783], ["Si", 0.999, 0.2524, 0.343], ["Si", 0.2502, 0.9972, 0.3429], ["Si", 0.0028, 0.757, 0.3398], ["Si", 0.2492, 0.4975, 0.3428], ["Si", 0.4931, 0.2425, 0.3409], ["Si", 0.7543, 0.0012, 0.3428], ["Si", 0.4988, 0.7507, 0.3428], ["Si", 0.7517, 0.4975, 0.3391], ["Si", 0.125, 0.125, 0.2985], ["Si", 0.375, 0.375, 0.2985], ["Si", 0.125, 0.625, 0.2985], ["Si", 0.375, 0.875, 0.2985], ["Si", 0.625, 0.125, 0.2985], ["Si", 0.875, 0.375, 0.2985], ["Si", 0.625, 0.625, 0.2985], ["Si", 0.875, 0.875, 0.2985], ["Si", 0.0, 0.0, 0.2558], ["Si", 0.25, 0.25, 0.2558], ["Si", 0.0, 0.5, 0.2558], ["Si", 0.25, 0.75, 0.2558], ["Si", 0.5, 0.0, 0.2558], ["Si", 0.75, 0.25, 0.2558], ["Si", 0.5, 0.5, 0.2558], ["Si", 0.75, 0.75, 0.2558], ["Si", 0.125, 0.375, 0.2132], ["Si", 0.375, 0.125, 0.2132], ["Si", 0.125, 0.875, 0.2132], ["Si", 0.375, 0.625, 0.2132], ["Si", 0.625, 0.375, 0.2132], ["Si", 0.875, 0.125, 0.2132], ["Si", 0.625, 0.875, 0.2132], ["Si", 0.875, 0.625, 0.2132], ["Si", 0.0, 0.25, 0.1706], ["Si", 0.25, 0.0, 0.1706], ["Si", 0.0, 0.75, 0.1706], ["Si", 0.25, 0.5, 0.1706], ["Si", 0.5, 0.25, 0.1706], ["Si", 0.75, 0.0, 0.1706], ["Si", 0.5, 0.75, 0.1706], ["Si", 0.75, 0.5, 0.1706], ["Si", 0.125, 0.125, 0.1279], ["Si", 0.375, 0.375, 0.1279], ["Si", 0.125, 0.625, 0.1279], ["Si", 0.375, 0.875, 0.1279], ["Si", 0.625, 0.125, 0.1279], ["Si", 0.875, 0.375, 0.1279], ["Si", 0.625, 0.625, 0.1279], ["Si", 0.875, 0.875, 0.1279], ["Si", 0.9993, 0.001, 0.0831], ["Si", 0.249, 0.253, 0.0845], ["Si", 0.0014, 0.5, 0.0833], ["Si", 0.2465, 0.7559, 0.0853], ["Si", 0.4993, 0.9974, 0.085], ["Si", 0.7499, 0.2529, 0.0839], ["Si", 0.5037, 0.4914, 0.0852], ["Si", 0.7513, 0.7514, 0.0865], ["Si", 0.1299, 0.3764, 0.0387], ["Si", 0.3731, 0.1245, 0.0428], ["Si", 0.1227, 0.875, 0.0379], ["Si", 0.3741, 0.6225, 0.0485], ["Si", 0.6252, 0.3708, 0.0374], ["Si", 0.8799, 0.1355, 0.0406], ["Si", 0.626, 0.8704, 0.0428], ["Si", 0.8792, 0.6372, 0.043], ["Si", 0.0238, 0.2381, 0.9944], ["Si", 0.2274, 0.0276, 0.9993], ["Si", 0.0229, 0.7275, 0.9934], ["Si", 0.2427, 0.5275, 0.0006], ["Si", 0.5202, 0.21, 0.9976], ["Si", 0.7432, 0.0118, 0.0038], ["Si", 0.5112, 0.7198, 0.0043], ["Si", 0.733, 0.5347, 0.0042], ["O", 0.6415, 0.8211, 0.9169], ["O", 0.1232, 0.1266, 0.9852], ["Y", 0.1269, 0.8082, 0.778], ["O", 0.4932, 0.0993, 0.8062], ["Al", 0.4064, 0.81, 0.4947], ["O", 0.9568, 0.9676, 0.4712], ["O", 0.3413, 0.4217, 0.8381], ["Al", 0.014, 0.6025, 0.571], ["O", 0.6783, 0.6032, 0.7124], ["O", 0.5088, 0.591, 0.7832], ["O", 0.4627, 0.6287, 0.8866], ["O", 0.6355, 0.0553, 0.9018], ["Al", 0.8073, 0.1178, 0.5824], ["O", 0.8634, 0.9254, 0.8721], ["O", 0.5874, 0.5701, 0.6078], ["Al", 0.2353, 0.1287, 0.5957], ["Al", 0.3447, 0.0965, 0.6763], ["O", 0.305, 0.2463, 0.6957], ["Y", 0.596, 0.0431, 0.7507], ["O", 0.0602, 0.1789, 0.7391], ["Y", 0.6697, 0.6982, 0.7752], ["Al", 0.4978, 0.432, 0.5993], ["Al", 0.3626, 0.0413, 0.8303], ["O", 0.2737, 0.6882, 0.7924], ["O", 0.0184, 0.0079, 0.8003], ["Y", 0.0535, 0.9722, 0.6448], ["Al", 0.6168, 0.2067, 0.8196], ["O", 0.4813, 0.4378, 0.4606], ["Al", 0.3746, 0.6227, 0.7546], ["Al", 0.8343, 0.8338, 0.7097], ["O", 0.9352, 0.4591, 0.7178], ["Al", 0.391, 0.3828, 0.6917], ["Y", 0.6163, 0.2012, 0.6609], ["O", 0.1079, 0.6199, 0.4425], ["O", 0.9349, 0.957, 0.7034], ["O", 0.5809, 0.8471, 0.6165], ["O", 0.4807, 0.1778, 0.5269], ["O", 0.9975, 0.7631, 0.9442], ["O", 0.6352, 0.6044, 0.4349], ["Y", 0.7738, 0.4432, 0.5831], ["Al", 0.9824, 0.0179, 0.857], ["Y", 0.7028, 0.4087, 0.7357], ["O", 0.9179, 0.715, 0.7378], ["Al", 0.8171, 0.5524, 0.4933], ["Y", 0.5153, 0.0222, 0.5765], ["Al", 0.2539, 0.5483, 0.6317], ["O", 0.686, 0.5366, 0.8928], ["O", 0.3777, 0.4428, 0.6367], ["O", 0.1583, 0.741, 0.7142], ["O", 0.4301, 0.7613, 0.9618], ["Al", 0.5193, 0.5111, 0.5057], ["O", 0.2605, 0.9546, 0.6772], ["Al", 0.6043, 0.2098, 0.9143], ["Al", 0.753, 0.9418, 0.9097], ["O", 0.5495, 0.3675, 0.6927], ["Al", 0.2446, 0.0176, 0.8993], ["O", 0.6141, 0.3227, 0.6037], ["O", 0.7082, 0.087, 0.5387], ["O", 0.4782, 0.6671, 0.5057], ["O", 0.7363, 0.1944, 0.7139], ["O", 0.3241, 0.4861, 0.7277], ["O", 0.2223, 0.6971, 0.9004], ["O", 0.1117, 0.9391, 0.8837], ["O", 0.6109, 0.3423, 0.7894], ["Al", 0.2847, 0.792, 0.685], ["Y", 0.9048, 0.8597, 0.5223], ["O", 0.4731, 0.2078, 0.9484], ["O", 0.1849, 0.9809, 0.5844], ["O", 0.6138, 0.0882, 0.9915], ["O", 0.1661, 0.5477, 0.5843], ["O", 0.482, 0.9288, 0.4692], ["Y", 0.5286, 0.4673, 0.8406], ["O", 0.6918, 0.0559, 0.6184], ["Al", 0.6263, 0.1718, 0.5013], ["O", 0.3157, 0.6996, 0.6375], ["O", 0.7875, 0.7942, 0.6585], ["O", 0.2615, 0.7798, 0.4755], ["Y", 0.197, 0.5669, 0.8442], ["O", 0.0321, 0.7085, 0.8495], ["Al", 0.0829, 0.7809, 0.898], ["O", 0.7139, 0.2906, 0.9395], ["O", 0.8047, 0.9657, 0.961], ["O", 0.4952, 0.0748, 0.6947], ["Y", 0.1402, 0.3708, 0.7371], ["Y", 0.0064, 0.6309, 0.6736], ["Al", 0.3552, 0.6496, 0.9274], ["O", 0.3202, 0.5183, 0.9571], ["O", 0.5756, 0.2783, 0.866], ["O", 0.2387, 0.2607, 0.5646], ["O", 0.1261, 0.1223, 0.4436], ["O", 0.6892, 0.7114, 0.8415], ["O", 0.4385, 0.4255, 0.5461], ["Al", 0.7511, 0.8907, 0.6141], ["Y", 0.8562, 0.5987, 0.8548], ["O", 0.7571, 0.8074, 0.5648], ["Y", 0.5756, 0.6971, 0.6668], ["O", 0.2829, 0.2789, 0.4771], ["O", 0.1205, 0.1699, 0.6327], ["O", 0.1995, 0.2575, 0.7952], ["O", 0.8772, 0.2642, 0.5905], ["Al", 0.1416, 0.112, 0.7826], ["O", 0.9051, 0.4744, 0.4565], ["O", 0.8025, 0.7143, 0.4756], ["O", 0.8885, 0.4193, 0.8831], ["O", 0.3793, 0.9491, 0.8762], ["O", 0.3842, 0.1133, 0.62], ["O", 0.9959, 0.1708, 0.8675], ["O", 0.0772, 0.776, 0.6314], ["O", 0.4186, 0.7362, 0.7137], ["O", 0.2559, 0.9945, 0.7901], ["O", 0.9342, 0.5314, 0.6158], ["O", 0.2859, 0.9934, 0.9521], ["Al", 0.0029, 0.3084, 0.8944], ["O", 0.9923, 0.2924, 0.949], ["O", 0.8042, 0.544, 0.7903], ["O", 0.733, 0.1181, 0.7958], ["O", 0.7221, 0.2835, 0.4777], ["O", 0.4162, 0.857, 0.5491], ["O", 0.9085, 0.5296, 0.538], ["O", 0.1331, 0.3848, 0.874], ["O", 0.0447, 0.7431, 0.5465], ["Al", 0.7733, 0.4245, 0.9223], ["Y", 0.2173, 0.7923, 0.578], ["Y", 0.0714, 0.3455, 0.608], ["O", 0.8964, 0.9831, 0.5943], ["O", 0.7068, 0.878, 0.7405], ["Al", 0.9367, 0.5605, 0.76], ["Al", 0.2409, 0.2976, 0.8465], ["Y", 0.8859, 0.0979, 0.7504], ["O", 0.142, 0.4745, 0.6635], ["Y", 0.4923, 0.9521, 0.9359], ["O", 0.0744, 0.5256, 0.7847], ["O", 0.6156, 0.115, 0.4464], ["O", 0.2752, 0.1468, 0.865], ["O", 0.6165, 0.6228, 0.9879], ["Al", 0.6135, 0.6856, 0.8902], ["O", 0.1286, 0.6212, 0.9909], ["Al", 0.3544, 0.2869, 0.5254], ["O", 0.8201, 0.5102, 0.9645], ["O", 0.6758, 0.5238, 0.5236], ["Y", 0.5854, 0.7202, 0.5614]]}, "definitions": "The barrier for holes is the channel's valence edge less the insulator's, and that for electrons is the insulator's conduction edge less the channel's. By our own rule, the glass's valence edge passes over one filled level for every 20 anions, which in oxides usually puts it 0.2 to 0.7 eV under the highest, and with nitrogen can put it further. Its conduction edge passes over up to as many empty levels that are spread over fewer than ten atoms.", "run_times": ["r²SCAN and HSE06 on the channel's crystal in our DFT code (8 atoms): 26 s on 16 vCPUs (Intel Xeon).", "melt, quench and vibrations of the glass with PET-MAD, 6 runs (110 atoms): 780 to 2,327 s each on 4 vCPUs (AMD EPYC, Intel Xeon).", "r²SCAN relaxation of the glass in our DFT code, 6 runs (110 atoms): 88 to 298 s each on 16 vCPUs (AMD EPYC, Intel Xeon).", "levels of the glass in our DFT code, once with HSE06 and twice with dielectric-dependent PBE0, 6 runs (110 atoms): 151 to 569 s each on 16 vCPUs (AMD EPYC).", "melt and quench of the insulator on the channel with PET-MAD, 10 runs (229 atoms): 846 to 1,497 s each on 16 vCPUs (AMD EPYC, Intel Xeon).", "r²SCAN relaxation of the stack in our DFT code, 10 runs (229 atoms): 102 to 532 s each on 16 vCPUs (AMD EPYC, Intel Xeon)."]}